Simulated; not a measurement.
{"step": "cyclo[C(CHCH)CHCHCHCH]* + O* → cyclo[C(CHC)CHCHCHCH]* + OH*", "face": "Ru(10-11)", "about": "Part of a network of reactions for the thermal atomic layer deposition of Ru on itself. The slab was cut from the crystal at rev-vdW-DF2's lattice (a = 2.711, c = 4.276 Å), and is 6.5 Å thick, with its lowest 50% of atoms held. In rev-vdW-DF2 its surface energy is 10% above that of the lowest face that was tried, (0001). In rev-vdW-DF2's tests of this slab with Cl, CO and an adatom, a finer k-mesh than the energies' moved an energy of adsorption by up to 0.02 eV (1.0%), a wider cell (where the site was the same) by 0.008 eV (0.4%), and more held layers by 0.09 eV (4.8%), where the percentages are of those energies' mean size.", "method": "Plane-wave PAW DFT in our DFT code. rev-vdW-DF2 made the structures and vibrations, from starts that learned potentials proposed, and r²SCAN+rVV10, optB88-vdW and RPBE are single points on those structures. optB88-vdW is close kin to rev-vdW-DF2, so their agreement shows little, and RPBE has no dispersion, so it binds large fragments too weakly. A star marks what is adsorbed. Each fragment is alone in its cell on a clean face, where a film that grows is crowded and rough. Energies are electronic, with no zero-point energy unless they say so. The slab is Ru56, with its lowest 28 atoms held, in a cell of 0.93 nm² by 22.5 Å, with a dipole correction. Its k-mesh is 2×2 shifted for structures and 3×3 for energies, which are extrapolated from a Gaussian smearing of 0.2 eV. Each energy had a search for lower electronic states. rev-vdW-DF2's also tested for a magnet, and the other methods have spin only where it found one. Wavenumbers are with the slab held still, so by the reduced mass the stretch of a bond to one of its atoms is too low, by up to about half where that atom is much the lighter. Reactants and products are each at their lowest found, and apart, from runs that aren't among those timed here. Atoms count as bonded within 1.22 times the sum of their covalent radii plus 0.1 Å, and hollows of different stacking aren't told apart.", "search": "The learned potential PET-MAD began 18 scans and 40 guesses with the bonds half made, and refined the lowest, which it also tried at 24 other places. Another learned potential climbed from 32 copies of the lowest tops. DFT tried 4 of the lowest paths, and a lower one may exist. Moves between sites and conformers are taken to be faster than the step. One calculator jumped between all these structures, which is the likely cause of any warning on its trajectory's energy.", "known_errors": ["Against 15 barriers of small molecules on Ru, Rh, Ir and NiAl, derived from measurements (three are those of functionals that match molecular beams, one of them RPBE), the mean absolute error was 0.41 eV (46% of the mean size) in rev-vdW-DF2, 0.50 (55%) in r²SCAN+rVV10, 0.35 (39%) in optB88-vdW and 0.16 (18%) in RPBE. On average rev-vdW-DF2 put the 7 from the gas 0.56 eV (77%) too low, the 5 splittings on the surface 0.29 eV (31%) too low and the 3 recombinations 0.28 eV (22%) too high. In rev-vdW-DF2, 29 differences between them of over 0.2 eV (0.87 on average) were 58% off, and 86% had the right sign. So rev-vdW-DF2 missed our pass mark (0.2 eV and 25%, with differences under 50% off and 85% right in sign). RPBE met it. Trends between faces are barely tested. No measured case had a halogen, a precursor or a large ligand, or was on Mo or a silicide.", "A random 162 steps were searched again on PET-MAD alone, about three times as hard and from another seed. In rev-vdW-DF2 its top was over 0.1 eV lower (about 14% of a typical barrier) in 24, and that much higher in 11. Only 10 of the lower ones were converged saddles that lead to the products, and those were at most 0.5 eV lower.", "As a test of the program alone, VASP made r²SCAN+rVV10 single points on the same structures for 1099 steps of smaller fragments without spin. Its barriers differed from our DFT code's by a mean 0.004 eV (0.6% of their mean size), and by at most 0.03."], "outcome": "The top is a saddle that was converged on DFT's forces, with a negative curvature along its mode. DFT relaxations from its two sides gave the structures before and after it. Those could stop at 0.05 eV/Å, so either may be a shelf and no true minimum.", "top_above_the_reactants_eV": {"rev-vdW-DF2": 1.36, "r²SCAN+rVV10": 1.43, "optB88-vdW": 1.41, "RPBE": 1.46, "range": "0.10 eV, 7% of their mean size (0.07 eV without RPBE)"}, "reaction_energy_eV": {"rev-vdW-DF2": 0.18, "r²SCAN+rVV10": 0.13, "optB88-vdW": 0.22, "RPBE": 0.22, "range": "0.09 eV, 48% of their mean size (0.09 eV without RPBE)", "signs": "agree"}, "rates": {"about": "By transition-state theory, at kT/h over the highest in free energy of the top and the two sides, with no tunnelling, diffusion or count of equivalent paths. Where two fragments meet, a constant is per site, and is to be multiplied by both coverages. The adsorbate's atoms vibrate harmonically on a rigid slab, with imaginary modes and those under 50 cm⁻¹ raised to that, which understates the entropy of what is loosely bound.", "°C": [200, 300, 400], "forward": {"rev-vdW-DF2_zero_point_change_to_the_top_eV": -0.14, "rev-vdW-DF2_prefactor_over_the_top_at_300_°C_per_s": "8.2e+12", "log10_rate_constant_per_s": {"rev-vdW-DF2": [-0.2, 2.2, 3.8], "r²SCAN+rVV10": [-0.8, 1.6, 3.4], "optB88-vdW": [-0.7, 1.8, 3.5], "RPBE": [-1.2, 1.3, 3.1], "range": [1.0, 0.9, 0.7], "range_without_RPBE": [0.6, 0.6, 0.4]}}, "backward": {"rev-vdW-DF2_zero_point_change_to_the_top_eV": -0.15, "rev-vdW-DF2_prefactor_over_the_top_at_300_°C_per_s": "3.5e+12", "log10_rate_constant_per_s": {"rev-vdW-DF2": [1.5, 3.4, 4.8], "r²SCAN+rVV10": [0.3, 2.4, 4.0], "optB88-vdW": [1.5, 3.4, 4.8], "RPBE": [0.9, 3.0, 4.4], "range": [1.2, 1.0, 0.8], "range_without_RPBE": [1.2, 1.0, 0.8]}}}, "in_rev-vdW-DF2": {"apart": {"cyclo[C(CHCH)CHCHCHCH]*": "C to 3 Ru; C to 1 Ru (×6)", "O*": "O to 3 Ru", "cyclo[C(CHC)CHCHCHCH]*": "C to 4 Ru; C to 1 Ru (×6)", "OH*": "O to 3 Ru"}, "along_the_path": {"before": {"eV_against_the_top_on_the_structures_mesh": -0.49, "parting_C1–H2_Å": 1.14, "forming_H2–O14_Å": 2.32, "bonded": "C to 3 Ru; C to 1 Ru (×6); O to 2 Ru"}, "top": {"eV_against_the_top_on_the_structures_mesh": 0.0, "parting_C1–H2_Å": 1.31, "forming_H2–O14_Å": 1.35, "bonded": "C to 3 Ru; C to 1 Ru (×5); C to 2 Ru; O to 2 Ru"}, "after": {"eV_against_the_top_on_the_structures_mesh": -0.64, "parting_C1–H2_Å": 2.13, "forming_H2–O14_Å": 0.99, "bonded": "C to 3 Ru; C to 1 Ru (×5); C to 2 Ru; O to 2 Ru"}}, "at_the_top": {"bonds_to_the_slab_Å": {"C1–Ru(s)": [2.04, 2.18, 2.22], "C3–Ru(s)": [2.14], "C5–Ru(s)": [2.18], "C6–Ru(s)": [2.36], "C8–Ru(s)": [2.31], "C10–Ru(s)": [2.4, 2.47], "C12–Ru(s)": [2.13], "O14–Ru(s)": [1.98, 2.0]}, "own_bonds_Å": {"C1–H2": 1.31, "C1–C3": 1.44, "C3–C5": 1.46, "C5–C6": 1.47, "C6–C8": 1.46, "C8–C10": 1.46, "C5–C12": 1.46, "C10–C12": 1.46}, "bader_charge_e": -1.46, "bader_charges_e": {"C1": -0.55, "C3": -0.09, "C5": -0.09, "C6": -0.14, "C8": -0.14, "C10": -0.14, "C12": -0.13, "O14": -0.9}, "work_function_eV": {"clean": 5.2, "with_it": 4.4}, "d_band_centre_of_the_bonded_atoms_when_clean_eV": -1.38, "largest_move_of_a_slab_atom_Å": 0.13, "wavenumbers_cm-1": "1344i 102 128 161 237 298 323 342 346 402 469 494 509 557 571 586 673 718 737 751 792 805 851 876 881 943 962 1016 1115 1130 1176 1188 1241 1266 1280 1309 1363 3015 3060 3071 3075 3105", "structure_Å": "C1 0.00 0.00 1.27; H2 -1.27 -0.23 1.51; C3 1.14 -0.25 2.11; H4 1.22 -1.17 2.69; C5 2.25 0.70 2.06; C6 3.66 0.33 1.91; H7 4.07 -0.58 2.33; C8 4.42 1.58 1.85; H9 5.42 1.64 2.29; C10 3.48 2.69 1.94; H11 3.77 3.68 2.30; C12 2.13 2.16 2.11; H13 1.35 2.67 2.68; O14 -2.62 -0.13 1.44; Ru(s) -0.34 1.28 -0.28; Ru(s) -0.38 -1.49 -0.29; Ru(s) 1.89 -0.17 0.10; Ru(s) 4.48 -0.08 -0.27; Ru(s) 4.54 2.62 -0.21; Ru(s) 1.88 2.69 0.06; Ru(s) -2.94 1.30 0.08; Ru(s) -3.01 -1.51 0.08"}}, "run_times": ["a search for a fragment's poses with the learned potential PET-MAD (69 atoms): 400 s on 16 vCPUs (AMD EPYC).", "a search for a step's saddles with the learned potential PET-MAD (70 atoms): 969 s on 16 vCPUs (AMD EPYC).", "rev-vdW-DF2 search for a saddle and its ends in our DFT code, with the learned potential PET-MAD choosing the steps, 2 runs (70 atoms): 323 to 1,195 s each on 16 vCPUs (AMD EPYC, Intel Xeon).", "rev-vdW-DF2 relaxation of a slab in our DFT code (56 atoms): 27 s on 16 vCPUs (AMD EPYC).", "rev-vdW-DF2 single point on a slab in our DFT code, with a search for lower electronic states, 3 runs (56 to 70 atoms): 19 to 395 s each on 16 vCPUs (AMD EPYC, Intel Xeon).", "r²SCAN+rVV10 single point on a slab in our DFT code, with a search for lower electronic states, 2 runs (56 to 70 atoms): 134 to 218 s each on 16 vCPUs (AMD EPYC, Intel Xeon).", "optB88-vdW single point on a slab in our DFT code, with a search for lower electronic states, 2 runs (56 to 70 atoms): 45 to 56 s each on 16 vCPUs (AMD EPYC).", "RPBE single point on a slab in our DFT code, with a search for lower electronic states, 2 runs (56 to 70 atoms): 46 to 65 s each on 16 vCPUs (AMD EPYC, Intel Xeon).", "searches for saddles and their ends with a learned potential, and not DFT (70 atoms): 15 s on one shared H100.", "rev-vdW-DF2 force constants of an adsorbate by finite differences in our DFT code, 3 runs (70 atoms): 327 to 381 s each on 16 vCPUs (AMD EPYC)."]}